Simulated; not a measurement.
{"formula": "Ag2AuSbTe4", "space_group": "P2/m", "property": "optical response and colour of a metal", "method": {"name": "r²SCAN+rVV10", "program": "dft", "known_error": "In our tests on 21 metals, its reflectance near 633 nm missed the measured one by 4 percentage points in the median, but by 19 to 28 in copper, TiN and AuAl₂, and in an earlier test by 38 in VN."}, "notes": ["The spectrum is that of independent particles, without local fields or spin–orbit coupling. The free electrons' damping isn't calculated, but taken as 0.1 eV. The transitions between bands are smeared by 0.1 eV, and their lifetimes, which would smooth peaks and dips, are left out.", "A reflectance is a flat surface's at normal incidence, and the colour is that of its mirror reflection in daylight. They and ε are means over polarisations. The film is free-standing and has that mean ε, and the sunlight is AM1.5G. The sphere is far smaller than the wavelength, and a value for a range is a mean over photon energy. The dip is the lowest clear local minimum from 390 to 750 nm, and its place is only rough.", "r²SCAN+rVV10 puts the filled d bands of Ag too high, so any transitions from them begin too low, in a true metal by some tenths of an eV.", "The lowest plasmon is taken as the first energy at which ε₁ rises through zero with an ε₂ under 2, or under 5 if that zero is sharp. The strongest peak of energy loss can lie far higher. Over 8 eV ε₁ often grazes zero, so the plasmon can be many eV wide, and another zero could have counted. Its energy hasn't been tested against measurement."], "structure": {"cell": {"a": 7.257, "b": 4.191, "c": 7.364, "beta": 109.98}, "sites": [["Ag", "1a", 0, 0, 0], ["Ag", "1e", 0.5, 0.5, 0], ["Au", "1f", 0, 0.5, 0.5], ["Sb", "1g", 0.5, 0, 0.5], ["Te", "2m", 0.2732, 0, 0.7803], ["Te", "2n", 0.2114, 0.5, 0.2668]], "relaxed_in": "r²SCAN+rVV10", "starting_structure": "a calculated one from the Alexandria database"}, "values": {"unscreened_plasma_energy_of_free_electrons_eV": 3.87, "least_unscreened_plasma_energy_over_polarisations_eV": 2.58, "polarisation_of_plasmon_and_onset": "in the direction in which the crystal conducts best", "lowest_plasmon_eV": 15.29, "interband_onset_eV": null, "reflectance_percent": {"450 nm": 62, "550 nm": 62, "633 nm": 57, "650 nm": 57}, "permittivity_at_633_nm": {"ε1": 1.2, "ε2": 27}, "dip_in_reflectance": {"wavelength_nm": 650, "reflectance_percent": 57}, "interband_ε2": {"0.5 eV": 42, "0.75 eV": 41, "1 eV": 42, "1.25 eV": 35, "1.5 eV": 27, "2 eV": 27, "3 eV": 13, "5 eV": 4.5}, "colour_CIELAB": {"L*": 83, "a*": -3, "b*": -1, "C*": 3}, "sunlight_absorbed_by_an_opaque_piece_percent": 38, "daylight_through_a_10_nm_film_percent": 16, "width_of_hyperbolic_range_eV": 0.0, "absorption_of_a_small_sphere_in_water_um2_per_um3": {"400 to 700 nm": 13, "700 to 1350 nm": 4.2}, "mean_interband_ε2_from_800_to_2500_nm": 37}, "ground_state": {"method": "r²SCAN+rVV10", "program": "dft", "energy_above_hull_meV_per_atom": 37, "magnetic_order": "none"}, "notes_on_the_results": {"notes": ["The free electrons' plasma energy is 3.87 eV (4.5 along b, 4.3 at 52° from c and 2.6 at 32° from a). The plasmon is given for light polarised in the direction in which the crystal conducts best. That polarisation's ε₁ first rises through zero at 1.60 eV, but with an ε₂ of 22 that is too damped to count as a plasmon. The lowest zero that is sharp, or has little loss, is the plasmon at 15.29 eV.", "Up to 8 eV, the mean ε₂ of the transitions between bands has a local peak of 44 at 0.9 eV. For light polarised in the direction in which the crystal conducts best, the ε₂ of the transitions between bands is already over 1 at 0.3 eV, the lowest energy that is looked at, so no onset is given. A clear window, in which it stays under 1 just above the plasmon, is looked for only where the plasmon lies under 5 eV.", "At 633 nm, by axis, ε is −1.6 + 28i nearly perpendicular to the bc plane, 0.20 + 27i along b and 5.1 + 25i at 4° from c. Depending on the polarisation, the reflectance runs from 55 to 60%, a contrast of 5 points.", "The absorption of a small sphere of it in water has no strong, clear peak between 0.5 and 5 eV, but rises to 118 μm² per μm³ by 5 eV. The sphere's plasmon needs ε₁ near −3.5 and a small ε₂.", "From 0.38 eV to 2.24 eV, ε₁ is negative for one polarisation and positive for another, and that is the widest of several such stretches. But to count as hyperbolic it has to be larger in size than ε₂ in both, and no such range is 0.05 eV wide. Within that stretch it comes nearest at 0.50 eV, where ε is −35 + 72i along b and 14 + 26i at 28° from a."]}, "run_times": {"this_property": ["r²SCAN+rVV10 single point with independent-particle optics (8 atoms, 288 k-points, 72-point k-mesh for the optics, 128 bands, k·p interpolation between the k-points): 36 s on 16 vCPUs (AMD EPYC)."]}}